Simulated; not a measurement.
{"formula": "Pd2InGa5", "space_group": "Immm", "property": "relaxed structure and formation energy", "method": {"name": "r²SCAN", "program": "dft", "known_error": "On alloys and other crystals with few anions or none in our tests, it missed measured formation enthalpies by 0.05 eV per atom and volumes by 1.5% on average. Its competing phases and elements may have used any of our builds. Put on one zero, their energies agreed within 0.13 meV per atom in nine of ten, but about one magnetic run in fifty ended in another state."}, "notes": ["A learned potential took the relaxation's first steps, and DFT finished it. No distortion of lower symmetry was looked for, except any that an order of spins or orbitals brings, so the crystal may be unstable against one.", "The hull is built from a list of measured and predicted phases of these elements, in the same method. Most of those were relaxed by a learned potential and then loosely by DFT, which in a few left the potential's cell as it was.", "In our tests the cohesive energies of 22 transition metals missed by 0.4 eV per atom on average, and a compound carries its elements' errors in proportion.", "The states at the Fermi level are averaged over about 0.1 eV.", "A label such as Ga1 counts that element's sites, in the structure's order.", "The formation energy is relative to fcc Pd (ferromagnetic in r²SCAN, unlike the real metal; the moments lower that metal by about 10 meV per Pd atom), tetragonal In and α-Ga.", "Our list of phases has no other structure of this formula, so none was compared."], "values": {"formation_energy_eV_per_atom": -0.295, "energy_above_hull_meV_per_atom": 60, "cohesive_energy_eV_per_atom": 3.39, "band_gap_eV": 0.0, "states_at_fermi_level_per_eV_per_atom": 0.33, "unenhanced_sommerfeld_coefficient_mJ_per_K2_per_mol_of_atoms": 0.78, "density_g_per_cm3": 8.05, "volume_Å3_per_atom": 17.45, "magnetic_order": "none", "dimensions_of_bonding": 3, "is_polar": false, "nearest_neighbours_Å": {"Pd–Ga": 2.51, "Pd–In": 2.79}, "neighbours": {"Pd": "7 Ga (1 at 2.51, 2 at 2.61 and 4 at 2.68 Å) and 2 In at 2.79 Å", "In": "4 Pd at 2.79 Å and 8 Ga at 3.42 Å", "Ga1": "2 Pd at 2.51 Å (180° apart) and 8 Ga at 2.79 Å", "Ga2": "3 Pd (1 at 2.61 and 2 at 2.68 Å), 6 Ga (1 at 2.75, 4 at 2.79 and 1 at 3.11 Å) and 2 In at 3.42 Å"}, "shortest_distances_of_other_pairs_Å": {"Pd–Pd": 3.74, "In–In": 3.74}, "lowest_mixture_of_other_formulas": [{"formula": "Pd3Ga7", "space_group": "Im-3m", "share_of_atoms": 0.655, "formation_energy_eV_per_atom": -0.418, "structure_is_from": "the Materials Project"}, {"formula": "Pd3In7", "space_group": "Im-3m", "share_of_atoms": 0.179, "formation_energy_eV_per_atom": -0.458, "structure_is_from": "the Materials Project"}, {"formula": "Ga", "share_of_atoms": 0.167}], "energy_above_that_mixture_meV_per_atom": 60}, "structure": {"cell": {"a": 3.743, "b": 8.148, "c": 9.154}, "sites": [["Pd", "4i", 0, 0, 0.2262], ["In", "2b", 0, 0.5, 0.5], ["Ga", "2c", 0.5, 0.5, 0], ["Ga", "8l", 0, 0.3089, 0.15]], "relaxed_in": "r²SCAN", "before_relaxation": {"source": "a calculated one from the Alexandria database", "space_group": "Immm", "cell": {"a": 3.685, "b": 8.212, "c": 9.53}, "sites": [["Pd", "4i", 0, 0, 0.2298], ["In", "2b", 0, 0.5, 0.5], ["Ga", "2c", 0.5, 0.5, 0], ["Ga", "8l", 0, 0.3047, 0.1469]]}}, "notes_on_the_results": {"notes": ["No moments survive from a start with parallel spins."]}, "run_times": {"relaxation_and_ground_state": ["The learned potential PET-MAD, first guess at the structure, which DFT may not use (8 atoms): 14 s on 4 vCPUs (Intel Xeon).", "r²SCAN single point, 4 runs (8 atoms): from 10 s (81 k-points, spin-polarised) to 19 s (640 k-points) on 4 vCPUs (AMD EPYC), summing to 54 s.", "r²SCAN relaxation, 2 runs (8 atoms, 7 steps): 11 s (320 k-points) and 16 s (640 k-points) on 16 vCPUs (AMD EPYC).", "r²SCAN single point with band energies (8 atoms, 375 k-points, bands at 259 k-points): 10 s on 16 vCPUs (AMD EPYC).", "Together these used 14 vCPU-minutes."]}}